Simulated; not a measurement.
{"formula": "KOsBr6", "space_group": "R-3m", "property": "effective masses", "method": {"name": "r²SCAN+rVV10 without spin–orbit coupling or phonons, as the bare bands' conductivity masses, averaged over each edge's carriers at 300 K", "program": "The DFT code and BoltzTraP2 26.3.1"}, "notes": ["A carrier's mass is the harmonic mean over directions.", "The distance to the next band is the least at one k-point, among the states within 0.1 eV of the edge.", "Spin–orbit coupling on its heavy atoms can change the masses markedly.", "The moments are held in their order, which a real crystal may have lost at 300 K. Another order, even of nearly the same energy, can halve or double a heavy mass.", "The remaining notes are on the crystal's structure and ground state.", "Without a U, the gap in r²SCAN+rVV10 of a compound with moments on an open d shell can be several times too narrow.", "The magnetic orders were compared without spin–orbit coupling, which is strong on Os, and can change which is lowest.", "r²SCAN+rVV10 can choose the wrong magnetic order, or give one to a crystal that really has none."], "caution": "Some of these results are doubtful; see the notes after them.", "values": {"electron_mass_mₑ": 4.1, "electron_masses_by_direction_mₑ": {"in the ab plane": 3.9, "along c": 4.7}, "electron_density_of_states_mass_mₑ": 5.4, "effective_density_of_conduction_states_at_300_K_per_cm3": 3.1e+20, "distance_to_the_next_conduction_band_of_its_spin_eV": 0.06, "hole_mass_mₑ": 1.3, "hole_masses_by_direction_mₑ": {"in the ab plane": 1.0, "along c": 3.1}, "hole_density_of_states_mass_mₑ": 1.4, "effective_density_of_valence_states_at_300_K_per_cm3": 4.1e+19, "distance_to_the_next_valence_band_of_its_spin_eV": 0.3}, "structure": {"cell": {"a": 9.944, "c": 8.603}, "sites": [["K", "3a", 0, 0, 0], ["Os", "3b", 0, 0, 0.5], ["Br", "18h", 0.1165, 0.8835, 0.6658]], "relaxed_in": "r²SCAN+rVV10", "starting_structure": "a calculated one, made by putting other elements into a structure from the Materials Project or the Crystallography Open Database and relaxing it with the learned potential PET-OMat"}, "ground_state": {"method": "r²SCAN+rVV10", "program": "dft", "energy_above_hull_meV_per_atom": 23, "magnetic_order": "antiferromagnetic"}, "notes_on_the_results": {"notes": ["The gap of these bands, 0.61 eV, is well under HSE06's, 1.27, so their edges may be other states than the real ones, or have other shapes.", "The magnetic cell is twice as large as the crystal's primitive cell. That folds the bands, so the next band can be the same one, brought from another wavevector.", "The remaining notes are on the crystal's structure and ground state.", "The crystal's strongest bonds, judged by their lengths, formed chains before its relaxation, and now form a three-dimensional network.", "The crystal lies 23 meV per atom above another structure of this formula, one from Alexandria in space group C2/c."], "on_the_method": {"known_error": "We have no test on magnets or on bands as narrow as its electrons', whose masses depend strongly on the functional, and whose real carriers often hop as small polarons."}}, "run_times": {"this_property": ["r²SCAN+rVV10 single point with band energies, 5 runs (16 atoms, 80 k-points, spin-polarised): from 19 s (bands at 19 k-points) to 90 s (bands at 320 k-points) on 16 vCPUs (Intel Xeon), summing to 4.1 min.", "BoltzTraP2, band interpolation and Boltzmann transport (16 atoms, 14 bands, 172 irreducible k-points): 6 s on 4 vCPUs (AMD EPYC).", "Together these used 65 vCPU-minutes."]}}